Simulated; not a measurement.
{"formula": "RbKNaBi", "space_group": "P6_3mc", "property": "spin–orbit splittings at the band edges", "method": {"name": "r²SCAN with spin–orbit coupling", "program": "dft", "known_error": "In our tests on 11 semiconductors with no atom heavier than tellurium, r²SCAN's split-off energies were typically 5% under the measured ones (in Carrier and Wei, arXiv:cond-mat/0403409), while its gaps are usually too narrow, and its spin splittings have had only one test against measurement (Sakano et al., arXiv:1205.3005)."}, "notes": ["The bands, and so the gap, were made self-consistent with spin–orbit coupling, with no atom moved.", "The remaining notes are on the crystal's structure and ground state.", "Without spin–orbit coupling, the gap in r²SCAN+rVV10 of a compound of Pb, Bi or Po can be far wider than the real one, as it is in PbTe and Bi₂Te₃.", "With spin–orbit coupling a gap in r²SCAN+rVV10 is usually too narrow, so it needn't be nearer the real one than the gap without."], "values": {"r²SCAN_gap_without_the_coupling_eV": 0.37, "r²SCAN_gap_with_the_coupling_eV": 0.0}, "structure": {"cell": {"a": 5.735, "c": 11.432}, "sites": [["Rb", "2b", "1/3", "2/3", 0], ["K", "2b", "1/3", "2/3", 0.3282], ["Na", "2a", 0, 0, 0.1701], ["Bi", "2b", "1/3", "2/3", 0.6665]], "relaxed_in": "r²SCAN+rVV10", "starting_structure": "a calculated one from the Open Quantum Materials Database"}, "ground_state": {"method": "r²SCAN+rVV10", "program": "dft", "energy_above_hull_meV_per_atom": 6, "magnetic_order": "none"}, "notes_on_the_results": {"notes": ["With the coupling any gap is under 0.05 eV in this functional, so there are no band edges to tell of."]}, "run_times": {"this_property": ["r²SCAN single point, 2 runs (8 atoms): 8 s (32 k-points) and 13 s (196 k-points) on 4 vCPUs (Intel Xeon).", "r²SCAN single point with band energies, 2 runs (8 atoms, 108 k-points): 17 s (bands at 3 k-points) and 44 s (bands at 60 k-points) on 4 vCPUs (Intel Xeon).", "r²SCAN+SOC single point with band energies (8 atoms, 75 k-points, with a search for the band edges over many further k-points): 32 s on 16 vCPUs (Intel Xeon).", "Together these used 14 vCPU-minutes."]}}